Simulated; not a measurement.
{"formula": "Sr2Mn2OSe2F2", "space_group": "I4/mmm", "property": "band gap", "method": {"name": "HSE06, without phonons or spin–orbit coupling", "program": "dft", "known_error": "In our tests on 44 magnetic insulators of 3d metals, HSE06 missed the measured gap, mostly an edge of absorption, by 0.7 eV on average, and was usually too wide."}, "notes": ["Whether the gap is direct is judged in the zone of the magnetic cell, which is twice as large as the crystal's primitive cell and folds its bands.", "Excitations within a partly filled d shell can absorb light far below this gap.", "The remaining notes are on the crystal's structure and ground state.", "r²SCAN can choose the wrong magnetic order, or give one to a crystal that really has none."], "values": {"band_gap_eV": 2.74, "gap_type": "indirect", "least_direct_gap_eV": 3.11}, "structure": {"cell": {"a": 4.128, "c": 18.979}, "sites": [["Sr", "4e", 0, 0, 0.1768], ["Mn", "4c", 0, 0.5, 0], ["O", "2a", 0, 0, 0], ["Se", "4e", 0, 0, 0.4002], ["F", "4d", 0, 0.5, 0.25]], "relaxed_in": "r²SCAN", "starting_structure": "a calculated one from the Materials Cloud three-dimensional crystals database, as copied in the data set Massive Atomic Diversity"}, "ground_state": {"method": "r²SCAN", "program": "dft", "energy_above_hull_meV_per_atom": 0, "band_gap_eV": 1.45, "magnetic_order": "antiferromagnetic"}, "run_times": {"this_property": ["HSE06 single point with band energies (18 atoms, 36 k-points, bands at 2 k-points, spin-polarised): 3.2 min on 16 vCPUs (AMD EPYC)."]}}